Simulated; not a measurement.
{"formula": "K4ThPu3S8", "space_group": "R-3m", "property": "magnetic ground state among collinear orders", "method": {"name": "r²SCAN+rVV10", "program": "dft", "known_error": "On compounds of Ce, Yb and the actinides in our tests, it told rightly whether a magnet has a net moment or is an antiferromagnet in 29 of 41, and gave moments to 30 of 43 that have no magnetic order."}, "notes": ["The moments are spins alone, and a site's is that within a sphere whose radius is about 0.4 of its atom's shortest bond.", "A label such as S1 counts that element's sites, in the structure's order.", "The values with spin–orbit coupling rest on a further run, with no atom moved and the spins started along c. All the others leave it out. A small change in an actinide's spin doesn't show that the coupling matters little.", "The polarisation is averaged over about 0.1 eV.", "A partly filled 5f shell has several states in r²SCAN, and a calculation can end in one that is up to 0.1 eV per atom above the lowest, with another gap and another ranking of the magnetic orders. In our tests, r²SCAN's volumes for metals with moments on plutonium ran from 6% too small to 10% too large.", "The moments on plutonium are the spins alone, without the orbital moment, which opposes the spin and is usually as large or larger. The real moments on plutonium, and their order, may be quite different, and in many such metals they vanish. With five 5f electrons plutonium's real moment is about 1 μB at most, and with six it is zero, so a larger spin here doesn't mean a larger real moment.", "r²SCAN+rVV10 can give a metal moments that are too large, or that the real one lacks, and can choose the wrong order."], "caution": "Some of these results are doubtful; see the notes after them.", "values": {"magnetic_order": "ferromagnetic", "kind_of_order_is_decided_in_this_method": false, "net_moment_μB_per_formula_unit": 16.0, "magnetisation_T": 0.43, "site_moments_μB": {"Th": 0.05, "Pu": 4.94, "S1": -0.06, "S2": -0.04}, "spin_polarisation_at_fermi_level_percent": 100, "whole_band_gap_of_the_insulating_spin_eV": 3.16, "with_spin_orbit": {"sizes_of_spin_moments_μB": {"Pu": 4.74}, "net_spin_moment_μB_per_formula_unit": 15.54}, "without_it_on_the_same_k_points": {"sizes_of_spin_moments_μB": {"Pu": 4.94}, "net_spin_moment_μB_per_formula_unit": 16.0}, "list_of_orders": [{"order": "parallel spins", "energy_meV_per_magnetic_atom": 0}, {"order": "spins opposed in none of the Pu–Pu pairs at 4.16 Å and all at 7.63 Å", "energy_meV_per_magnetic_atom": 0.7}, {"order": "spins opposed in 1/3 of the Pu–Pu pairs at 4.16 Å and 1/3 at 7.63 Å", "energy_meV_per_magnetic_atom": 16.6}, {"order": "spins opposed in 1/3 of the Pu–Pu pairs at 4.16 Å and 1/6 at 7.63 Å", "energy_meV_per_magnetic_atom": 16.8}]}, "structure": {"cell": {"a": 8.327, "c": 21.714}, "sites": [["K", "3a", 0, 0, 0], ["K", "9e", 0.5, 0, 0], ["Th", "3b", 0, 0, 0.5], ["Pu", "9d", 0.5, 0, 0.5], ["S", "6c", 0, 0, 0.2357], ["S", "18h", 0.1639, 0.8361, 0.5694]], "relaxed_in": "r²SCAN+rVV10", "starting_structure": "a calculated one from the Alexandria database"}, "ground_state": {"method": "r²SCAN+rVV10", "program": "dft", "energy_above_hull_meV_per_atom": 9}, "notes_on_the_results": {"notes": ["By their coarse meshes of k-points, the list's energies can be several meV off.", "The magnetic order is undecided, since the lowest states are too close to rank with confidence. One of them has opposed spins and no net moment, and the values are for another.", "This is the lowest state found from seven collinear starts. The list's distances and energies, per Pu, are from rougher runs with fewer k-points, on the structure relaxed from parallel spins. With the full k-points, and relaxed only where that promised a gain, the best other state lies 0.7 meV per Pu higher. The list leaves out further states, from +36 up.", "The ground state's Fermi level lies less than 0.1 eV above a gap of about 0.4 eV, with 1 electron between them for every 16 atoms. It is a half-metal, with its gap in the minority spin. DFT can miss strong correlation in the 5f bands of plutonium, so the real states at the Fermi level may be quite different."]}}